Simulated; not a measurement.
{"material": "ZrNiH", "space_group": "Cmcm (63)", "method": "Plane-wave PAW DFT in our DFT code, on a perfect, fully ordered crystal, which may really be disordered, or stable only at another pressure or temperature. The main method, r²SCAN, relaxed it at 0 K within its space group, and searched its primitive cell for a lower electronic or magnetic state. Its Fermi surface is in r²SCAN, PBEsol, LAK (the meta-GGA of Lebeda, Aschebrock and Kümmel), HSE06 and r²SCAN with spin–orbit coupling, all from that structure and any moments, with no further search. Spin–orbit coupling is left out unless it's named. The interpolated bands were cut into sheets at a row of energies, for a thermal mean at 295 K, and Chambers's formula was summed over the electrons' semiclassical orbits on them, without magnetic breakdown. Except in any section on phonons, the scattering isn't calculated. Every state is assumed to have either the same mean free path λ or the same relaxation time, whose size then cancels from the weak-field Hall coefficient. In r²SCAN with spin–orbit coupling the sheets are the program's coarser ones, since the run with the usual ones failed. The Hall tensors for assumed scattering in r²SCAN with spin–orbit coupling, at 295 K, and any bands' parts of them, come instead from further runs, in which our own code summed the weak-field limit of Chambers's formula over the sheets' triangles, with no orbits. Those sheets were cut at the usual accuracy, though in r²SCAN with spin–orbit coupling without the program's optional refinement.", "definitions": "The Hall tensor R is that of E = (R B) × J, and is negative for electrons. Its mean is a third of its trace. The Hall density is 1/|eR|, from that mean, and counts the carriers only for a single round pocket. ρλ is the resistivity times an equal path, and its mean is that of the mean conductivity. The Hall mobility is the size of the mean R over the mean resistivity, so in an anisotropic metal it mixes directions. It's left out where the anisotropy is extreme, or puts it above the mobility for every choice of axes. The ballistic conductance is per area of the named plane. x lies along a, y in the plane of a and b, and z at right angles to both.", "tests": "Our tests, as shares of a Hall tensor's largest component (or of 0.5e-10 m³/C, if that is more), for assumed scattering: in the main method, finer meshes and sheets moved about 4,000 metals' tensors at 0 K by a median 0.3%, about one in 100 by over 10%, and the worst by 56%. Our own sum over the triangles stands in for the orbits where the usual sheets failed, where ρλ differs over tenfold between directions, or where the tensors at 0 and 295 K lie very far apart. In PBEsol, VASP with BoltzTraP2 repeated 131 cells of up to 8 atoms within a median 2.5% for equal paths and 5% for equal times, though a tenth were over about 20% off, and the worst 73%. The finer settings moved the mean transverse magnetoresistance at 100 T nm by a median 0.3% of itself and up to 20%, where it's over 0.001%. HSE06's k-mesh is twice as coarse as the others', and neither it nor the phonons' meshes were tested.", "lab_check": "Our Hall coefficients missed their lab check, which was fixed beforehand for equal paths. In 15 nonmagnetic compounds at room temperature, two of them silicides and none an aluminide, the main method's differed from the measured ones by a median 59%, with one sign wrong, and 5 of 14 elements' signs were wrong too. For equal times the compounds' differed by 57%, with no sign wrong. With the phonons' own scattering they differed by 39%, with no sign wrong, in the 14 that gave a value. Most of the measurements are of films or were read off figures, and three doubtful ones were left out. Other studies of three of our worst misses, which we looked for only afterwards, differ from those used by up to tenfold and lie nearer to ours, so these figures may overstate our errors up to twofold.", "doubts": ["Some of these results are doubtful; see the notes after them."], "with_the_phonons'_scattering": "Its phonons weren't calculated, so its stability is unchecked too.", "Hall_coefficient_at_295_K_for_assumed_scattering_1e-10_m3_C": {"r²SCAN": {"equal_mean_free_paths": {"field along a": -0.336, "field along b": 0.293, "field along c": 1.94, "mean": 0.632}, "equal_relaxation_times": {"field along a": -0.411, "field along b": 0.454, "field along c": 2.37, "mean": 0.806}}, "PBEsol": {"equal_mean_free_paths": {"field along a": -0.16, "field along b": 0.082, "field along c": 2.47, "mean": 0.797}, "equal_relaxation_times": {"field along a": -0.293, "field along b": 0.293, "field along c": 2.79, "mean": 0.93}}, "LAK": {"equal_mean_free_paths": {"field along a": -0.342, "field along b": 0.355, "field along c": 1.56, "mean": 0.526}, "equal_relaxation_times": {"field along a": -0.345, "field along b": 0.48, "field along c": 2.02, "mean": 0.717}}, "HSE06": {"equal_mean_free_paths": {"field along a": 0.111, "field along b": 0.381, "field along c": 1.67, "mean": 0.719}, "equal_relaxation_times": {"field along a": -0.024, "field along b": 0.555, "field along c": 2.21, "mean": 0.914}}, "r²SCAN with spin–orbit coupling": {"equal_mean_free_paths": {"field along a": -0.699, "field along b": 0.187, "field along c": 1.93, "mean": 0.473}, "equal_relaxation_times": {"field along a": -0.583, "field along b": 0.375, "field along c": 2.39, "mean": 0.728}}}, "its_mean_for_equal_paths": {"sign": "All 5 methods with a value have it positive, though they share that assumption.", "range_across_methods_1e-10_m3_C": 0.324, "as_percent_of_their_mean_size": 51.0}, "from_that_mean": {"r²SCAN": {"sign": "as of holes", "Hall_density_1e22_per_cm3": 9.88, "Hall_density_per_atom": 1.13, "Hall_mobility_for_each_nm_of_path_cm2_V_s": 0.595}, "PBEsol": {"sign": "as of holes", "Hall_density_1e22_per_cm3": 7.84, "Hall_density_per_atom": 0.898, "Hall_mobility_for_each_nm_of_path_cm2_V_s": 0.763}, "LAK": {"sign": "as of holes", "Hall_density_1e22_per_cm3": 11.9, "Hall_density_per_atom": 1.36, "Hall_mobility_for_each_nm_of_path_cm2_V_s": 0.494}, "HSE06": {"sign": "as of holes", "Hall_density_1e22_per_cm3": 8.68, "Hall_density_per_atom": 0.995, "Hall_mobility_for_each_nm_of_path_cm2_V_s": 0.669}, "r²SCAN with spin–orbit coupling": {"sign": "as of holes", "Hall_density_1e22_per_cm3": 13.2, "Hall_density_per_atom": 1.51, "Hall_mobility_for_each_nm_of_path_cm2_V_s": 0.44}}, "by_band_in_r²SCAN_for_equal_paths": {"about": "The bands near the Fermi level, upwards in energy, but for those with next to no part. Two that a screw axis sticks together on a face of the zone count as one.", "bands": [{"percent_of_the_conductivity": 1.8, "part_of_the_mean_Hall_coefficient_1e-10_m3_C": 0.488}, {"percent_of_the_conductivity": 85.8, "part_of_the_mean_Hall_coefficient_1e-10_m3_C": 1.17}, {"percent_of_the_conductivity": 12.3, "part_of_the_mean_Hall_coefficient_1e-10_m3_C": -1.03}]}, "magnetoresistance": {"about": "The rise of the resistivity in a field, in % and to no finer than 0.001, for equal paths. It depends only on the field times the path. A mean is over fields and currents along x, y and z. These values have no lab check.", "transverse_mean": {"r²SCAN": {"100 T nm": 1.3, "1000 T nm": 31.0}, "PBEsol": {"100 T nm": 1.3, "1000 T nm": 31.0}, "LAK": {"100 T nm": 1.3, "1000 T nm": 31.0}, "HSE06": {"100 T nm": 1.2, "1000 T nm": 31.0}, "r²SCAN with spin–orbit coupling": {"100 T nm": 1.5, "1000 T nm": 36.0}}, "longitudinal_mean": {"r²SCAN": {"100 T nm": 0.82, "1000 T nm": 16.0}, "PBEsol": {"100 T nm": 0.94, "1000 T nm": 17.0}, "LAK": {"100 T nm": 0.78, "1000 T nm": 15.0}, "HSE06": {"100 T nm": 0.7, "1000 T nm": 13.0}, "r²SCAN with spin–orbit coupling": {"100 T nm": 0.75, "1000 T nm": 15.0}}, "in_r²SCAN_at_100_T_nm": {"field along x": {"current along x": 0.26, "current along y": 1.6, "current along z": 0.79}, "field along y": {"current along x": 1.3, "current along y": 1.6, "current along z": 2.1}, "field along z": {"current along x": 0.4, "current along y": 1.4, "current along z": 0.56}}}, "Fermi_surface": {"r²SCAN": {"rho_lambda_1e-16_ohm_m2": {"along a": 7.16, "along b": 31.5, "along c": 8.99, "mean": 10.6}, "mean_speed_1e5_m_s": 4.64, "ballistic_conductance_1e15_S_m2": {"(001)": 0.777, "(100)": 0.905, "(010)": 0.364, "(110)": 0.869, "(101)": 0.855, "(011)": 0.74, "(111)": 0.836}}, "PBEsol": {"rho_lambda_1e-16_ohm_m2": {"along a": 7.15, "along b": 29.9, "along c": 8.75, "mean": 10.4}, "mean_speed_1e5_m_s": 4.34, "ballistic_conductance_1e15_S_m2": {"(001)": 0.793, "(100)": 0.909, "(010)": 0.375, "(110)": 0.873, "(101)": 0.867, "(011)": 0.757, "(111)": 0.847}}, "LAK": {"rho_lambda_1e-16_ohm_m2": {"along a": 7.04, "along b": 33.1, "along c": 9.14, "mean": 10.6}, "mean_speed_1e5_m_s": 4.77, "ballistic_conductance_1e15_S_m2": {"(001)": 0.769, "(100)": 0.917, "(010)": 0.354, "(110)": 0.879, "(101)": 0.855, "(011)": 0.731, "(111)": 0.835}}, "HSE06": {"rho_lambda_1e-16_ohm_m2": {"along a": 7.3, "along b": 31.9, "along c": 9.01, "mean": 10.7}, "mean_speed_1e5_m_s": 5.74, "ballistic_conductance_1e15_S_m2": {"(001)": 0.773, "(100)": 0.892, "(010)": 0.358, "(110)": 0.855, "(101)": 0.844, "(011)": 0.735, "(111)": 0.824}}, "r²SCAN with spin–orbit coupling": {"rho_lambda_1e-16_ohm_m2": {"along a": 7.15, "along b": 32.0, "along c": 9.25, "mean": 10.7}, "mean_speed_1e5_m_s": 4.59, "ballistic_conductance_1e15_S_m2": {"(001)": 0.759, "(100)": 0.903, "(010)": 0.358, "(110)": 0.866, "(101)": 0.846, "(011)": 0.723, "(111)": 0.827}}}, "at_0_K": {"Hall_coefficient_1e-10_m3_C": {"r²SCAN": {"equal_mean_free_paths": {"field along a": -0.577, "field along b": 0.266, "field along c": 2.02, "mean": 0.57}, "equal_relaxation_times": {"field along a": -0.456, "field along b": 0.299, "field along c": 2.38, "mean": 0.739}}}, "largest_change_of_a_component_with_finer_meshes_and_sheets_in_r²SCAN": {"equal_mean_free_paths": {"1e-10_m3_C": 0.003, "percent_of_the_largest_component": 0.2}, "equal_relaxation_times": {"1e-10_m3_C": 0.004, "percent_of_the_largest_component": 0.2}}}, "copper_calculated_likewise": {"Hall_coefficient_at_295_K_1e-10_m3_C": {"with_the_phonons'_scattering": {"r²SCAN": -0.399, "PBEsol": -0.389, "RPBE": -0.477}, "equal_mean_free_paths": {"r²SCAN": -0.357, "PBEsol": -0.358, "LAK": -0.35, "HSE06": -0.375}, "equal_relaxation_times": {"r²SCAN": -0.452, "PBEsol": -0.453, "LAK": -0.444, "HSE06": -0.472}}, "transverse_magnetoresistance_at_100_T_nm_percent": {"r²SCAN": 0.027, "PBEsol": 0.027, "LAK": 0.027, "HSE06": 0.028}}, "structure_in_r²SCAN": {"conventional_cell": {"lengths_A": [3.3615, 10.4935, 3.8979], "angles_deg": [90.0, 90.0, 90.0]}, "primitive_vectors_A": [[1.6807, -5.2468, 0.0], [1.6807, 5.2468, 0.0], [0.0, 0.0, 3.8979]], "fractional_sites": [["Zr", 0.8582, 0.1418, 0.25], ["Zr", 0.1418, 0.8582, 0.75], ["Ni", 0.5683, 0.4317, 0.25], ["Ni", 0.4317, 0.5683, 0.75], ["H", 0.2323, 0.7677, 0.25], ["H", 0.7677, 0.2323, 0.75]]}, "notes_on_the_results": {"doubts": ["In HSE06 the program warned of a possible lower state, with a gap or unpaired spins, though true metals can get that warning too. None was searched for.", "In r²SCAN its bands' parts of the mean Hall coefficient for equal paths nearly cancel, so unequal scattering could change even its sign.", "In r²SCAN its ρλ differs 4.4-fold between directions, so a polycrystal's Hall coefficient can lie far from this mean."]}, "run_times": ["r²SCAN relaxation of the crystal, with a search for lower electronic states, in our DFT code (6 atoms): 321 s on 32 vCPUs (Intel Xeon).", "r²SCAN Fermi sheets at 295 K, with their orbits in a magnetic field, in our DFT code (6 atoms): 646 s on 16 vCPUs (Intel Xeon).", "r²SCAN Fermi sheets at 0 K, with their orbits in a magnetic field, in our DFT code, 2 runs (6 atoms): 26 to 91 s each on 16 vCPUs (AMD EPYC, Intel Xeon).", "PBEsol Fermi sheets at 295 K, with their orbits in a magnetic field, in our DFT code (6 atoms): 122 s on 16 vCPUs (AMD EPYC).", "LAK Fermi sheets at 295 K, with their orbits in a magnetic field, in our DFT code (6 atoms): 159 s on 16 vCPUs (AMD EPYC).", "HSE06 Fermi sheets at 295 K, with their orbits in a magnetic field, in our DFT code (6 atoms): 279 s on 16 vCPUs (Intel Xeon).", "r²SCAN with spin–orbit coupling Fermi sheets at 295 K, with their orbits in a magnetic field, in our DFT code, in which at least one calculation stopped for want of memory: 87 s on 16 vCPUs (AMD EPYC).", "r²SCAN with spin–orbit coupling Fermi sheets at 295 K, with their orbits in a magnetic field, in our DFT code (6 atoms): 114 s on 16 vCPUs (Intel Xeon).", "r²SCAN with spin–orbit coupling Fermi sheets at 295 K, for the sum over their triangles, in our DFT code (6 atoms): 61 s on 16 vCPUs (AMD EPYC)."]}